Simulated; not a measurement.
{"material": "amorphous Al₅₅Hf₄₅ oxynitride with 42% N", "nominal_atomic_percent": {"Al": 22.67, "Hf": 18.55, "N": 24.68, "O": 34.09}, "how_its_cells_were_made": "The learned potential PET-MAD-S 1.6 cooled 6 melts of about 99 atoms (starting temperature 3800 to 4400 K) at 84 to 98 K/ps, with its pressure corrected to DFT's, to 45% of their starting temperature, and then to 300 K in a few ps. VASP, in r²SCAN+rVV10 without spin, then relaxed each glass's atoms and volume at 0 K. Springs kept the hot anions from pairing. So fast a quench leaves more disorder than a real glass has, and the composition may really crystallise or unmix.", "cell": "Number 4 of 6. One cell's values scatter about the glass's.", "atoms_in_the_cell": {"Al": 22, "Hf": 18, "N": 24, "O": 33}, "structure": {"method": "A learned potential's quench, last relaxed in r²SCAN+rVV10 by our DFT code.", "cubic_cell_side_angstrom": 10.441, "positions_angstrom": {"Al": [[3.5, 2.88, 5.11], [1.38, 2.03, 3.25], [10.09, 7.17, 7.66], [0.07, 8.31, 10.38], [3.07, 8.11, 0.16], [4.31, 5.69, 5.67], [5.74, 9.47, 1.66], [3.51, 8.16, 3.36], [7.97, 1.01, 7.79], [6.6, 6.07, 6.99], [6.19, 4.08, 3.52], [8.75, 3.28, 2.36], [5.23, 8.55, 6.89], [0.51, 4.59, 3.69], [6.28, 4.55, 1.0], [6.32, 7.16, 3.66], [1.03, 7.07, 2.27], [6.6, 1.67, 1.85], [2.81, 7.99, 8.02], [9.47, 6.68, 4.49], [2.29, 0.19, 5.2], [9.22, 2.07, 10.29]], "Hf": [[0.92, 4.37, 6.91], [3.82, 2.4, 0.71], [1.39, 0.39, 0.38], [0.45, 9.96, 7.9], [1.24, 5.04, 10.35], [1.86, 7.09, 5.39], [4.94, 0.19, 9.41], [3.52, 4.84, 2.8], [9.2, 1.77, 5.28], [8.64, 4.75, 9.32], [5.78, 0.98, 5.01], [8.04, 9.04, 5.61], [6.18, 3.23, 7.61], [3.07, 2.09, 7.93], [8.6, 9.86, 2.33], [4.07, 5.02, 9.07], [8.34, 6.44, 1.64], [7.57, 8.41, 9.38]], "N": [[7.25, 1.89, 6.29], [2.95, 1.0, 9.69], [8.13, 4.37, 0.99], [10.42, 5.54, 8.51], [3.4, 6.47, 4.01], [9.51, 8.51, 8.86], [3.01, 6.7, 9.42], [8.45, 1.54, 1.47], [5.1, 4.94, 7.24], [4.67, 4.12, 4.49], [4.91, 2.37, 9.04], [9.22, 0.07, 6.8], [6.67, 7.75, 7.68], [6.06, 9.62, 5.68], [2.27, 1.54, 1.79], [0.34, 5.5, 5.27], [3.25, 4.37, 0.64], [5.49, 3.14, 1.95], [10.41, 6.73, 0.82], [1.18, 8.11, 7.1], [6.24, 5.72, 2.49], [1.69, 9.03, 9.77], [7.39, 8.8, 1.07], [8.1, 7.83, 3.65]], "O": [[5.92, 4.83, 9.79], [2.22, 3.52, 3.82], [5.45, 0.72, 0.86], [4.61, 8.96, 0.32], [2.2, 2.88, 6.28], [7.63, 3.05, 3.77], [10.32, 3.54, 10.36], [8.67, 0.01, 4.27], [4.14, 9.31, 8.1], [8.11, 2.48, 8.93], [10.36, 0.92, 9.52], [7.95, 6.52, 10.02], [2.64, 9.04, 4.58], [6.08, 6.44, 5.27], [2.27, 3.87, 8.68], [2.54, 7.96, 1.86], [10.31, 9.52, 1.33], [10.01, 2.93, 6.58], [9.32, 5.39, 3.17], [3.87, 7.47, 6.53], [10.25, 2.96, 3.28], [7.71, 4.81, 7.53], [9.06, 7.33, 6.17], [4.65, 2.17, 6.49], [2.61, 5.44, 6.41], [0.47, 7.61, 3.82], [1.46, 5.32, 2.31], [3.67, 1.15, 4.52], [2.08, 0.38, 6.98], [6.91, 10.4, 8.79], [6.41, 0.36, 3.04], [5.18, 8.43, 3.0], [0.85, 0.96, 4.52]]}}, "density": {"method": "The volume that VASP's r²SCAN+rVV10 gave after the learned potential's quench.", "known_error": "It was 4% from the measured density (root mean square) in 45 oxide glasses and dense films.", "g_per_cm3": 6.81}, "thermal_conductivity": {"method": "Calculated by the harmonic theory of Allen and Feldman, in r²SCAN+rVV10 without spin, by our plane-wave PAW DFT code. That relaxed the cell's atoms again at its volume, to 0.003 eV/Å, and found its force constants by perturbation theory, at 500 eV and Γ. They were interpolated to 4×4×4 wavevectors, with the long-ranged forces of the Born charges. A mode's diffusivity sums its couplings to the others by the heat flux, and we gave that sum's delta function a Gaussian's standard deviation of 1.4 meV, which is four spacings of the lower half of the modes. The modes have Bose–Einstein statistics, and the structure is frozen at every temperature. Anharmonicity, the long free paths of sound waves, any electrons' heat and a film's interfaces are left out.", "known_error": "It usually reads low, and it failed its check on films. For about 55 bulk oxide glasses at room temperature, it gave a median 0.8 of the measured value, and 0.65 to 1.1 for eight in ten. About a quarter of those were measured as diffusivities, which we multiplied by our own heat capacities. For 19 oxide and nitride films the median was 0.8 too, but that range was 0.5 to 1.6, and it predicted the changes between one laboratory's films no better than assuming none. In–Zn and In–Ga–Zn oxides read 0.45 to 0.75, and no oxide of Hf or Zr could be checked. Other temperatures are nearly unchecked, and the cold values can be much lower still, as Si₃N₄'s was at 100 K.", "at_300_k_w_per_m_k": 0.861, "along_x_y_and_z_at_300_k_w_per_m_k": [0.88, 0.863, 0.84], "by_temperature_w_per_m_k": {"100 K": 0.355, "150 K": 0.528, "200 K": 0.67, "250 K": 0.779, "300 K": 0.861, "400 K": 0.968, "500 K": 1.03, "600 K": 1.07}}, "dielectric_response": {"method": "Perturbation theory in r²SCAN+rVV10 by our DFT code, on a shifted 2×2×2 mesh, with the ions' part from the harmonic modes at Γ. One soft mode can dominate that part in a cell.", "known_error": "These weren't themselves checked against measurements. In 356 oxide cells both constants were a median 2% above those of a method in VASP, whose static constant erred by about 25% against measured oxides. That one was 1.6 to 1.8 times too high for five of nine films with much La or Zr, and only 0.4 to 0.6 of the four highest measured constants, those of Nb₂O₅, SrTa₂O₆, LaLuO₃ and a bismuth borate.", "electronic_dielectric_constant": 4.65, "static_dielectric_constant": 17.1, "mean_born_charges_e": {"Al": 2.84, "Hf": 4.61, "N": -2.84, "O": -2.34}}, "run_times": ["r²SCAN+rVV10 relaxation, perturbation theory with a field and Allen–Feldman sums in our DFT code (97 atoms): 614 s on 16 vCPUs (AMD EPYC)."]}